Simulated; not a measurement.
{"formula": "Mn2HfS4", "space_group": "P4_122", "property": "vacancy", "of": {"defect": "S vacancy", "site": ["S", "8d", 0.0125, 0.2509, 0.7547], "charge": 0}, "method": {"name": "r²SCAN supercell, relaxed in a fixed cell", "program": "dft", "known_error": "In 25 pure metals the vacancy's energy was 0.3 eV from the measured one on average and up to 1.1 eV off, and five vacancies other than O's in compounds with a gap were 0.2 to 1.1 eV too low; no alloy or metallic compound was checked, and of magnetic compounds only two oxides, whose O vacancies were 0.3 and 0.9 eV too high."}, "notes": ["It is in a ferrimagnetic supercell of 84 atoms that repeats every 10.5 Å.", "In the compound the chemical potential of S is at most its element's, and wherever it is lower, the vacancy costs less by as much.", "This functional tends to spread electrons that may really be localised, with a distortion and a deep level, and no starting structure was made to localise a single one.", "Only the neutral defect was calculated, though in a crystal with a gap a charged one may cost less.", "An element's sites are numbered in the order in which the structure lists them.", "The values leave out spin–orbit coupling.", "The remaining notes are on the crystal's structure and ground state.", "r²SCAN can choose the wrong magnetic order, or give one to a crystal that really has none."], "caution": "Some of these results are doubtful; see the notes after them.", "structure": {"cell": {"a": 7.448, "c": 10.478}, "sites": [["Mn", "4a", 0, 0.2459, 0], ["Mn", "4c", 0.2496, 0.2496, 0.375], ["Hf", "4b", 0.5, 0.2361, 0], ["S", "8d", 0.0125, 0.2509, 0.7547], ["S", "8d", 0.2551, 0.4858, 0.9926]], "relaxed_in": "r²SCAN", "starting_structure": "a calculated one from the Alexandria database"}, "values": {"formation_energy_with_its_atom_put_in_its_element_eV": 3.32, "the_same_with_no_atom_moved_eV": 4.22, "element_as": "orthorhombic S₈ (space group Fddd)", "change_of_net_moment_muB": 1.8}, "ground_state": {"method": "r²SCAN", "program": "dft", "energy_above_hull_meV_per_atom": 20, "magnetic_order": "ferrimagnetic"}, "notes_on_the_results": {"notes": ["Of the sites that DFT relaxed, the cheapest is S1.", "Relaxing moves the nearest atoms: 3 Mn by 0.29 to 1.59 Å outwards; 1 Hf by 0.50 Å outwards. The distances that shorten by 0.4 Å or more, to under 3.6 Å, are 1 Mn–Mn from 4.56 to 3.07 Å, 1 Mn–S from 4.39 to 2.91 Å, 1 Mn–S from 4.36 to 3.01 Å and 1 Mn–S from 4.38 to 3.16 Å.", "The crystal's gap in r²SCAN is 0.54 eV, and the vacancy leaves 2.0 electrons in the conduction band or near it. Electrons or holes crowd the band of so small a cell, and an estimate of that, 0.73 eV, has been taken off the energy. Even so, the vacancy's energy can lie 0.5 eV from a lone one's.", "A learned potential (PET-OMat) gave DFT its first guesses, and found no other low minimum by pushing the atoms around this vacancy. Also relaxed: S1 from the undistorted crystal, 0.51 eV higher (its largest move is Hf's 0.29 Å and its highest filled level lies about 0.8 eV above the valence band); S2 from its first guess, 0.58 eV higher (its largest move is Mn's 1.64 Å, its shortest new contact is Mn–S at 2.68 Å and its highest filled level lies about 0.9 eV above the valence band); S2 from the undistorted crystal, 1.14 eV higher (its largest move is Mn's 0.62 Å and its highest filled level lies about 0.4 eV above the valence band).", "The remaining notes are on the crystal's structure and ground state.", "Without a U, the gap in r²SCAN of a compound with moments on an open d shell can be several times too narrow."]}, "run_times": {"this_property": ["The learned potential PET-OMat, relaxations of a supercell with a vacancy (83 atoms, 2 defect positions): 1.8 min on 16 vCPUs (AMD EPYC).", "r²SCAN relaxation in a fixed cell, 5 runs (9 k-points, spin-polarised): from 89 s (84 atoms, 5 steps) to 10 min (83 atoms, 6 steps) on 16 vCPUs, summing to 25 min.", "r²SCAN single point, 9 runs (spin-polarised): from 84 s to 5.6 min (both of those: 83 atoms, 9 k-points) on 16 vCPUs, summing to 29 min.", "r²SCAN single point (28 atoms, 27 k-points, spin-polarised): 1.7 min on 4 vCPUs (Intel Xeon).", "Together these used 15 vCPU-hours.", "Its runs, timed or not, include those on the perfect crystal, but not any shared ones behind its element's energy."]}}